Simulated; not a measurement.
{"series": "on hydroxylated α-Al₂O₃(0001), with 15.3 bridging OH per nm²: MMe(NMe₂)₃ binds at O–H and loses NMe₂ as HNMe₂", "what_changes": "the central atom M", "about": "These values are gathered from the members' own records, and the series may have further members that aren't given here. A pair of members is compared in the methods that have both. The methods disagree on it if two put it in opposite orders, each by more than any stated margin, and it's otherwise too close to tell if one is within that margin. Signs are counted likewise. A percentage is null where the mean size is within the margin. Agreement between methods doesn't show that they're right.", "quantities": [{"quantity": "the barrier from the lowest earlier minimum on the surface to the saddle, in eV", "methods_and_checks": ["Plane-wave PAW DFT on slabs in VASP 6.6.1, with no zero-point terms. A learned potential proposed the structures, r²SCAN+rVV10 converged them, and any other method is a single point on those. This sort of step missed our check against measurements. Against 4 measured apparent activation energies, of silanes with silica's OH and of water with Al–CH₃, with zero-point terms added, r²SCAN+rVV10 was off by 0.27 eV on average (31% of their mean size), and too low in 2. On the same structures the error was 0.26 eV (30%) in HSE06-D3(BJ), 0.28 eV (33%) in rev-vdW-DF2, 0.48 eV (56%) in RPBE. Of 5 differences over 0.3 eV between those cases, r²SCAN+rVV10 had the right sign in 3, and was off by 0.45 eV (55%) on average. One reference was measured in supercritical CO₂, and one is our slope through two measured rates. No barrier of a metal precursor, or on a nitride, was checked. As a rough test of energies, one molecule's ligand exchanges in r²SCAN+rVV10 released this share of a whole cycle's measured heat, which includes the film's condensation: 72% for Al₂O₃. These checks, and any counts of repeated searches, are from calculations in our DFT code, another code. On our DFT code's structures for 81 cases, VASP's barriers and energies differed from that code's by a mean 0.016 eV in r²SCAN+rVV10 (1.4% of their mean size), by 0.009 eV or less in HSE06-D3(BJ) and RPBE (under 1%), and by 0.031 eV in rev-vdW-DF2 (3%). In the 38 quickest of 64 cases that were repeated whole, r²SCAN+rVV10's values differed by a median 0.013 eV (1%). But three of those searches ended with another path or site, and had values up to fourfold, or 1.5 eV, apart. RPBE has no dispersion term, so can put a state that dispersion binds, as it does a large adsorbed molecule, far too high. The methods' agreement is therefore also counted without it."], "members": [{"member": "Si", "r²SCAN+rVV10": 2.11, "HSE06-D3(BJ)": 2.18, "rev-vdW-DF2": 2.03, "RPBE": 3.19}, {"member": "Sn", "note": "Its own record lists a doubt.", "r²SCAN+rVV10": 0.7, "HSE06-D3(BJ)": 0.78, "rev-vdW-DF2": 0.7, "RPBE": 1.13}], "agreement": {"margin": 0.03, "all methods but RPBE": {"on_each_member's_sign": {"agree": 2, "disagree": 0}, "on_each_pair's_order": {"agree": 1, "disagree": 0}}, "all methods": {"on_each_member's_sign": {"agree": 2, "disagree": 0}, "on_each_pair's_order": {"agree": 1, "disagree": 0}}, "HSE06-D3(BJ) against r²SCAN+rVV10": {"on_each_member's_sign": {"agree": 2, "disagree": 0}, "on_each_pair's_order": {"agree": 1, "disagree": 0}, "mean_difference": 0.075, "mean_absolute_difference_as_percent_of_the_mean_size": 5.3, "mean_absolute_difference_in_changes_between_members_as_percent_of_their_mean_size": 0.7}, "rev-vdW-DF2 against r²SCAN+rVV10": {"on_each_member's_sign": {"agree": 2, "disagree": 0}, "on_each_pair's_order": {"agree": 1, "disagree": 0}, "mean_difference": -0.04, "mean_absolute_difference_as_percent_of_the_mean_size": 2.8, "mean_absolute_difference_in_changes_between_members_as_percent_of_their_mean_size": 5.7}, "RPBE against r²SCAN+rVV10": {"on_each_member's_sign": {"agree": 2, "disagree": 0}, "on_each_pair's_order": {"agree": 1, "disagree": 0}, "mean_difference": 0.755, "mean_absolute_difference_as_percent_of_the_mean_size": 53.7, "mean_absolute_difference_in_changes_between_members_as_percent_of_their_mean_size": 46.1}}}, {"quantity": "the largest rise on the whole way from the reactants to the products, any desorption included, in eV", "methods_and_checks": ["Plane-wave PAW DFT on slabs in VASP 6.6.1, with no zero-point terms. A learned potential proposed the structures, r²SCAN+rVV10 converged them, and any other method is a single point on those. This sort of step missed our check against measurements. Against 4 measured apparent activation energies, of silanes with silica's OH and of water with Al–CH₃, with zero-point terms added, r²SCAN+rVV10 was off by 0.27 eV on average (31% of their mean size), and too low in 2. On the same structures the error was 0.26 eV (30%) in HSE06-D3(BJ), 0.28 eV (33%) in rev-vdW-DF2, 0.48 eV (56%) in RPBE. Of 5 differences over 0.3 eV between those cases, r²SCAN+rVV10 had the right sign in 3, and was off by 0.45 eV (55%) on average. One reference was measured in supercritical CO₂, and one is our slope through two measured rates. No barrier of a metal precursor, or on a nitride, was checked. As a rough test of energies, one molecule's ligand exchanges in r²SCAN+rVV10 released this share of a whole cycle's measured heat, which includes the film's condensation: 72% for Al₂O₃. These checks, and any counts of repeated searches, are from calculations in our DFT code, another code. On our DFT code's structures for 81 cases, VASP's barriers and energies differed from that code's by a mean 0.016 eV in r²SCAN+rVV10 (1.4% of their mean size), by 0.009 eV or less in HSE06-D3(BJ) and RPBE (under 1%), and by 0.031 eV in rev-vdW-DF2 (3%). In the 38 quickest of 64 cases that were repeated whole, r²SCAN+rVV10's values differed by a median 0.013 eV (1%). But three of those searches ended with another path or site, and had values up to fourfold, or 1.5 eV, apart. RPBE has no dispersion term, so can put a state that dispersion binds, as it does a large adsorbed molecule, far too high. The methods' agreement is therefore also counted without it."], "members": [{"member": "Si", "r²SCAN+rVV10": 2.11, "HSE06-D3(BJ)": 2.18, "rev-vdW-DF2": 2.03, "RPBE": 3.6}, {"member": "Sn", "note": "Its own record lists a doubt.", "r²SCAN+rVV10": 0.7, "HSE06-D3(BJ)": 0.78, "rev-vdW-DF2": 0.7, "RPBE": 1.58}], "agreement": {"margin": 0.03, "all methods but RPBE": {"on_each_member's_sign": {"agree": 2, "disagree": 0}, "on_each_pair's_order": {"agree": 1, "disagree": 0}}, "all methods": {"on_each_member's_sign": {"agree": 2, "disagree": 0}, "on_each_pair's_order": {"agree": 1, "disagree": 0}}, "HSE06-D3(BJ) against r²SCAN+rVV10": {"on_each_member's_sign": {"agree": 2, "disagree": 0}, "on_each_pair's_order": {"agree": 1, "disagree": 0}, "mean_difference": 0.075, "mean_absolute_difference_as_percent_of_the_mean_size": 5.3, "mean_absolute_difference_in_changes_between_members_as_percent_of_their_mean_size": 0.7}, "rev-vdW-DF2 against r²SCAN+rVV10": {"on_each_member's_sign": {"agree": 2, "disagree": 0}, "on_each_pair's_order": {"agree": 1, "disagree": 0}, "mean_difference": -0.04, "mean_absolute_difference_as_percent_of_the_mean_size": 2.8, "mean_absolute_difference_in_changes_between_members_as_percent_of_their_mean_size": 5.7}, "RPBE against r²SCAN+rVV10": {"on_each_member's_sign": {"agree": 2, "disagree": 0}, "on_each_pair's_order": {"agree": 1, "disagree": 0}, "mean_difference": 1.19, "mean_absolute_difference_as_percent_of_the_mean_size": 84.3, "mean_absolute_difference_in_changes_between_members_as_percent_of_their_mean_size": 43.3}}}, {"quantity": "the saddle's energy from the gas, in eV", "methods_and_checks": ["Plane-wave PAW DFT on slabs in VASP 6.6.1, with no zero-point terms. A learned potential proposed the structures, r²SCAN+rVV10 converged them, and any other method is a single point on those. This sort of step missed our check against measurements. Against 4 measured apparent activation energies, of silanes with silica's OH and of water with Al–CH₃, with zero-point terms added, r²SCAN+rVV10 was off by 0.27 eV on average (31% of their mean size), and too low in 2. On the same structures the error was 0.26 eV (30%) in HSE06-D3(BJ), 0.28 eV (33%) in rev-vdW-DF2, 0.48 eV (56%) in RPBE. Of 5 differences over 0.3 eV between those cases, r²SCAN+rVV10 had the right sign in 3, and was off by 0.45 eV (55%) on average. One reference was measured in supercritical CO₂, and one is our slope through two measured rates. No barrier of a metal precursor, or on a nitride, was checked. As a rough test of energies, one molecule's ligand exchanges in r²SCAN+rVV10 released this share of a whole cycle's measured heat, which includes the film's condensation: 72% for Al₂O₃. These checks, and any counts of repeated searches, are from calculations in our DFT code, another code. On our DFT code's structures for 81 cases, VASP's barriers and energies differed from that code's by a mean 0.016 eV in r²SCAN+rVV10 (1.4% of their mean size), by 0.009 eV or less in HSE06-D3(BJ) and RPBE (under 1%), and by 0.031 eV in rev-vdW-DF2 (3%). In the 38 quickest of 64 cases that were repeated whole, r²SCAN+rVV10's values differed by a median 0.013 eV (1%). But three of those searches ended with another path or site, and had values up to fourfold, or 1.5 eV, apart. RPBE has no dispersion term, so can put a state that dispersion binds, as it does a large adsorbed molecule, far too high. The methods' agreement is therefore also counted without it."], "members": [{"member": "Si", "r²SCAN+rVV10": 1.27, "HSE06-D3(BJ)": 1.28, "rev-vdW-DF2": 1.3, "RPBE": 3.6}, {"member": "Sn", "note": "Its own record lists a doubt.", "r²SCAN+rVV10": -0.45, "HSE06-D3(BJ)": -0.46, "rev-vdW-DF2": -0.36, "RPBE": 1.58}], "agreement": {"margin": 0.03, "all methods but RPBE": {"on_each_member's_sign": {"agree": 2, "disagree": 0}, "on_each_pair's_order": {"agree": 1, "disagree": 0}}, "all methods": {"on_each_member's_sign": {"agree": 1, "disagree": 1}, "on_each_pair's_order": {"agree": 1, "disagree": 0}}, "HSE06-D3(BJ) against r²SCAN+rVV10": {"on_each_member's_sign": {"agree": 2, "disagree": 0}, "on_each_pair's_order": {"agree": 1, "disagree": 0}, "mean_difference": 0.0, "mean_absolute_difference_as_percent_of_the_mean_size": 1.2, "mean_absolute_difference_in_changes_between_members_as_percent_of_their_mean_size": 1.2}, "rev-vdW-DF2 against r²SCAN+rVV10": {"on_each_member's_sign": {"agree": 2, "disagree": 0}, "on_each_pair's_order": {"agree": 1, "disagree": 0}, "mean_difference": 0.06, "mean_absolute_difference_as_percent_of_the_mean_size": 7.0, "mean_absolute_difference_in_changes_between_members_as_percent_of_their_mean_size": 3.5}, "RPBE against r²SCAN+rVV10": {"on_each_member's_sign": {"agree": 1, "disagree": 1}, "on_each_pair's_order": {"agree": 1, "disagree": 0}, "mean_difference": 2.18, "mean_absolute_difference_as_percent_of_the_mean_size": 253.5, "mean_absolute_difference_in_changes_between_members_as_percent_of_their_mean_size": 17.4}}}, {"quantity": "the adsorption energy, in eV", "methods_and_checks": ["Plane-wave PAW DFT on slabs in VASP 6.6.1, with no zero-point terms. A learned potential proposed the structures, r²SCAN+rVV10 converged them, and any other method is a single point on those. This sort of step missed our check against measurements. Against 4 measured apparent activation energies, of silanes with silica's OH and of water with Al–CH₃, with zero-point terms added, r²SCAN+rVV10 was off by 0.27 eV on average (31% of their mean size), and too low in 2. On the same structures the error was 0.26 eV (30%) in HSE06-D3(BJ), 0.28 eV (33%) in rev-vdW-DF2, 0.48 eV (56%) in RPBE. Of 5 differences over 0.3 eV between those cases, r²SCAN+rVV10 had the right sign in 3, and was off by 0.45 eV (55%) on average. One reference was measured in supercritical CO₂, and one is our slope through two measured rates. No barrier of a metal precursor, or on a nitride, was checked. As a rough test of energies, one molecule's ligand exchanges in r²SCAN+rVV10 released this share of a whole cycle's measured heat, which includes the film's condensation: 72% for Al₂O₃. These checks, and any counts of repeated searches, are from calculations in our DFT code, another code. On our DFT code's structures for 81 cases, VASP's barriers and energies differed from that code's by a mean 0.016 eV in r²SCAN+rVV10 (1.4% of their mean size), by 0.009 eV or less in HSE06-D3(BJ) and RPBE (under 1%), and by 0.031 eV in rev-vdW-DF2 (3%). In the 38 quickest of 64 cases that were repeated whole, r²SCAN+rVV10's values differed by a median 0.013 eV (1%). But three of those searches ended with another path or site, and had values up to fourfold, or 1.5 eV, apart. RPBE has no dispersion term, so can put a state that dispersion binds, as it does a large adsorbed molecule, far too high. The methods' agreement is therefore also counted without it."], "members": [{"member": "Si", "r²SCAN+rVV10": -0.84, "HSE06-D3(BJ)": -0.9, "rev-vdW-DF2": -0.73, "RPBE": 0.41}, {"member": "Sn", "note": "Its own record lists a doubt.", "r²SCAN+rVV10": -1.15, "HSE06-D3(BJ)": -1.24, "rev-vdW-DF2": -1.06, "RPBE": 0.45}], "agreement": {"margin": 0.03, "all methods but RPBE": {"on_each_member's_sign": {"agree": 2, "disagree": 0}, "on_each_pair's_order": {"agree": 1, "disagree": 0}}, "all methods": {"on_each_member's_sign": {"agree": 0, "disagree": 2}, "on_each_pair's_order": {"agree": 0, "disagree": 1}}, "HSE06-D3(BJ) against r²SCAN+rVV10": {"on_each_member's_sign": {"agree": 2, "disagree": 0}, "on_each_pair's_order": {"agree": 1, "disagree": 0}, "mean_difference": -0.075, "mean_absolute_difference_as_percent_of_the_mean_size": 7.5, "mean_absolute_difference_in_changes_between_members_as_percent_of_their_mean_size": 9.7}, "rev-vdW-DF2 against r²SCAN+rVV10": {"on_each_member's_sign": {"agree": 2, "disagree": 0}, "on_each_pair's_order": {"agree": 1, "disagree": 0}, "mean_difference": 0.1, "mean_absolute_difference_as_percent_of_the_mean_size": 10.1, "mean_absolute_difference_in_changes_between_members_as_percent_of_their_mean_size": 6.5}, "RPBE against r²SCAN+rVV10": {"on_each_member's_sign": {"agree": 0, "disagree": 2}, "on_each_pair's_order": {"agree": 0, "disagree": 1}, "mean_difference": 1.42, "mean_absolute_difference_as_percent_of_the_mean_size": 143.2, "mean_absolute_difference_in_changes_between_members_as_percent_of_their_mean_size": 112.9}}}, {"quantity": "the reaction energy, in eV", "methods_and_checks": ["Plane-wave PAW DFT on slabs in VASP 6.6.1, with no zero-point terms. A learned potential proposed the structures, r²SCAN+rVV10 converged them, and any other method is a single point on those. This sort of step missed our check against measurements. Against 4 measured apparent activation energies, of silanes with silica's OH and of water with Al–CH₃, with zero-point terms added, r²SCAN+rVV10 was off by 0.27 eV on average (31% of their mean size), and too low in 2. On the same structures the error was 0.26 eV (30%) in HSE06-D3(BJ), 0.28 eV (33%) in rev-vdW-DF2, 0.48 eV (56%) in RPBE. Of 5 differences over 0.3 eV between those cases, r²SCAN+rVV10 had the right sign in 3, and was off by 0.45 eV (55%) on average. One reference was measured in supercritical CO₂, and one is our slope through two measured rates. No barrier of a metal precursor, or on a nitride, was checked. As a rough test of energies, one molecule's ligand exchanges in r²SCAN+rVV10 released this share of a whole cycle's measured heat, which includes the film's condensation: 72% for Al₂O₃. These checks, and any counts of repeated searches, are from calculations in our DFT code, another code. On our DFT code's structures for 81 cases, VASP's barriers and energies differed from that code's by a mean 0.016 eV in r²SCAN+rVV10 (1.4% of their mean size), by 0.009 eV or less in HSE06-D3(BJ) and RPBE (under 1%), and by 0.031 eV in rev-vdW-DF2 (3%). In the 38 quickest of 64 cases that were repeated whole, r²SCAN+rVV10's values differed by a median 0.013 eV (1%). But three of those searches ended with another path or site, and had values up to fourfold, or 1.5 eV, apart. RPBE has no dispersion term, so can put a state that dispersion binds, as it does a large adsorbed molecule, far too high. The methods' agreement is therefore also counted without it."], "members": [{"member": "Si", "r²SCAN+rVV10": -0.89, "HSE06-D3(BJ)": -0.99, "rev-vdW-DF2": -0.8, "RPBE": 0.5}, {"member": "Sn", "note": "Its own record lists a doubt.", "r²SCAN+rVV10": -1.42, "HSE06-D3(BJ)": -1.54, "rev-vdW-DF2": -1.32, "RPBE": -0.08}], "agreement": {"margin": 0.03, "all methods but RPBE": {"on_each_member's_sign": {"agree": 2, "disagree": 0}, "on_each_pair's_order": {"agree": 1, "disagree": 0}}, "all methods": {"on_each_member's_sign": {"agree": 1, "disagree": 1}, "on_each_pair's_order": {"agree": 1, "disagree": 0}}, "HSE06-D3(BJ) against r²SCAN+rVV10": {"on_each_member's_sign": {"agree": 2, "disagree": 0}, "on_each_pair's_order": {"agree": 1, "disagree": 0}, "mean_difference": -0.11, "mean_absolute_difference_as_percent_of_the_mean_size": 9.5, "mean_absolute_difference_in_changes_between_members_as_percent_of_their_mean_size": 3.8}, "rev-vdW-DF2 against r²SCAN+rVV10": {"on_each_member's_sign": {"agree": 2, "disagree": 0}, "on_each_pair's_order": {"agree": 1, "disagree": 0}, "mean_difference": 0.095, "mean_absolute_difference_as_percent_of_the_mean_size": 8.2, "mean_absolute_difference_in_changes_between_members_as_percent_of_their_mean_size": 1.9}, "RPBE against r²SCAN+rVV10": {"on_each_member's_sign": {"agree": 1, "disagree": 1}, "on_each_pair's_order": {"agree": 1, "disagree": 0}, "mean_difference": 1.36, "mean_absolute_difference_as_percent_of_the_mean_size": 118.2, "mean_absolute_difference_in_changes_between_members_as_percent_of_their_mean_size": 9.4}}}]}